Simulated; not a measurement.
{"formula": "Mg3Rh2Ga4", "space_group": "C2/m", "property": "electric field gradients and quadrupole couplings", "method": {"name": "r²SCAN", "program": "dft", "known_error": "In our tests on 74 crystals, 83 quadrupole couplings of various elements lay typically 10% from the measured ones, and within 25% four times in five, though small ones can be far off."}, "notes": ["The gradients are for atoms at rest. Vzz is the tensor's principal value of largest size. A coupling is the size of eQVzz/h, for the isotope's tabulated quadrupole moment Q (Stone, IAEA, INDC(NDS)-0833, 2021). A site's number counts its element's sites in the structure's order."], "caution": "Some of these results are doubtful; see the notes after them.", "values": {"sites": {"Mg1": {"Vzz_1e21_V_per_m2": -3.38, "asymmetry": 0.89, "isotope": "25Mg", "quadrupole_coupling_size_MHz": 16.3, "highest_NQR_line_MHz": 4.38}, "Mg2": {"Vzz_1e21_V_per_m2": -0.85, "asymmetry": 0.13, "isotope": "25Mg", "quadrupole_coupling_size_MHz": 4.09, "highest_NQR_line_MHz": 1.22}, "Rh": {"Vzz_1e21_V_per_m2": 2.68, "asymmetry": 0.69}, "Ga1": {"Vzz_1e21_V_per_m2": 5.69, "asymmetry": 0.89, "Vzz_axis": "along a", "isotope": "69Ga", "quadrupole_coupling_size_MHz": 23.5, "highest_NQR_line_MHz": 13.2}, "Ga2": {"Vzz_1e21_V_per_m2": 9.56, "asymmetry": 0.09, "Vzz_axis": "at 81° to its shortest bond (to Rh)", "isotope": "69Ga", "quadrupole_coupling_size_MHz": 39.5, "highest_NQR_line_MHz": 19.8}}}, "structure": {"cell": {"a": 9.69, "b": 4.312, "c": 7.348, "beta": 106.2}, "sites": [["Mg", "2a", 0, 0, 0], ["Mg", "4i", 0.4583, 0, 0.6779], ["Rh", "4i", 0.2481, 0, 0.2645], ["Ga", "4i", 0.1471, 0, 0.5624], ["Ga", "4i", 0.3051, 0, 0.9414]], "relaxed_in": "r²SCAN", "starting_structure": "a calculated one from the Open Quantum Materials Database"}, "ground_state": {"method": "r²SCAN", "program": "dft", "energy_above_hull_meV_per_atom": 27, "magnetic_order": "none"}, "notes_on_the_results": {"notes": ["By Löwdin's projections, Ga1's p orbital along the axis of Vzz holds 0.79 electrons, and the two across it 0.92 each on average; Ga2's p orbital along the axis of Vzz holds 0.85 electrons, and the two across it 0.92 each on average. These counts move charge from anions to cations, so they compare only between sites with like neighbours, and to about 0.03 electron. In our tests an imbalance of under 0.2 electron followed the gradient poorly.", "At Mg1, Mg2 and Rh, a coarser mesh of k-points may change the gradient by up to a quarter, or by 0.04 × 10²¹ V/m² where it is small.", "Where the asymmetry is near 1, Vzz's sign and axis say little."]}, "run_times": {"this_property": ["r²SCAN single point with electric field gradients, 2 runs (9 atoms): 18 s (1,280 k-points) and 35 s (3,072 k-points) on 16 vCPUs (AMD EPYC).", "r²SCAN single point (9 atoms, 576 k-points): 13 s on 16 vCPUs (AMD EPYC).", "Together these used 18 vCPU-minutes."]}}